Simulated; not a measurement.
{"formula": "Li2ZnGeS4", "space_group": "Pna2_1", "property": "band gap", "method": {"name": "HSE06, without phonons or spin–orbit coupling, but for the values that name the coupling", "program": "dft", "known_error": "In our tests on 150 semiconductors to which it gave 1 to 4 eV, HSE06 missed the measured gap by 0.3 eV on average, and was up to about 1 eV too narrow in ionic ones."}, "values": {"band_gap_eV": 3.9, "gap_type": "direct", "valence_top_at": "Γ", "conduction_bottom_at": "Γ", "least_direct_gap_eV": 3.9, "band_gap_with_spin_orbit_eV": 3.88}, "measured": ["Measured on Li2ZnGeS4 (β, monoclinic, Pc): band gap 3.49 eV.", "Measured on Li2ZnGeS4 (α, orthorhombic): band gap 4.07 eV."], "structure": {"cell": {"a": 13.083, "b": 7.849, "c": 6.243}, "sites": [["Li", "4a", 0.0783, 0.2416, 0], ["Li", "4a", 0.1621, 0.9933, 0.4946], ["Zn", "4a", 0.1621, 0.4862, 0.4945], ["Ge", "4a", 0.0889, 0.7363, 0.9942], ["S", "4a", 0.0718, 0.2461, 0.6077], ["S", "4a", 0.0945, 0.7346, 0.6381], ["S", "4a", 0.1644, 0.5041, 0.1191], ["S", "4a", 0.1666, 0.9719, 0.108]], "relaxed_in": "r²SCAN", "starting_structure": "a measured one from the Crystallography Open Database"}, "ground_state": {"method": "r²SCAN", "program": "dft", "energy_above_hull_meV_per_atom": 0, "band_gap_eV": 3.18, "magnetic_order": "none"}, "notes_on_the_results": {"notes": ["The gap with spin–orbit coupling is HSE06's, less the 0.02 eV that the coupling takes from the gap in r²SCAN on this structure."]}, "run_times": {"this_property": ["HSE06 single point with band energies (32 atoms, 8 k-points, bands at 4 k-points): 35 s on 16 vCPUs (AMD EPYC).", "r²SCAN+SOC single point with band energies (32 atoms, 18 k-points, with a search for the band edges over many further k-points): 2.8 min on 16 vCPUs (AMD EPYC).", "Together these used 54 vCPU-minutes.", "Of these, the runs added for a study of the band edges with spin–orbit coupling (methods run: r²SCAN+SOC) used 45 vCPU-minutes.", "A calculation may also rest on runs that weren't added for it."]}}